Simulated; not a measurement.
{"formula": "Hf4Se", "space_group": "I-42d", "property": "electric field gradients and quadrupole couplings", "method": {"name": "r²SCAN", "program": "dft", "known_error": "In our tests on 74 crystals, 83 quadrupole couplings of various elements lay typically 10% from the measured ones, and within 25% four times in five, though small ones can be far off."}, "notes": ["The gradients are for atoms at rest. Vzz is the tensor's principal value of largest size. A coupling is the size of eQVzz/h, for the isotope's tabulated quadrupole moment Q (Stone, IAEA, INDC(NDS)-0833, 2021).", "Spin–orbit coupling is left out, which can move the gradients at and beside Hf. In our tests it moved some heavy elements' by next to nothing, and Bi's in Bi₂Se₃ by over half."], "caution": "Some of these results are doubtful; see the notes after them.", "values": {"sites": {"Hf": {"Vzz_1e21_V_per_m2": 14.2, "asymmetry": 0.89, "Vzz_axis": "at 89° to its shortest bond (to Se)", "isotope": "177Hf", "quadrupole_coupling_size_MHz": 1153, "highest_NQR_line_MHz": 226}, "Se": {"Vzz_1e21_V_per_m2": 1.92, "asymmetry": 0.0}}}, "structure": {"cell": {"a": 8.311, "c": 6.129}, "sites": [["Hf", "16e", 0.0661, 0.1952, 0.3703], ["Se", "4a", 0, 0, 0]], "relaxed_in": "r²SCAN", "starting_structure": "a calculated one from the Alexandria database"}, "ground_state": {"method": "r²SCAN", "program": "dft", "energy_above_hull_meV_per_atom": 87, "magnetic_order": "none"}, "notes_on_the_results": {"notes": ["At Se, a coarser mesh of k-points may change the gradient by up to a quarter, or by 0.04 × 10²¹ V/m² where it is small.", "Where the asymmetry is near 1, Vzz's sign and axis say little."]}, "run_times": {"this_property": ["r²SCAN single point with electric field gradients, 2 runs (10 atoms): 29 s (1,215 k-points) and 46 s (2,048 k-points) on 16 vCPUs (AMD EPYC)."]}}